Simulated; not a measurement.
{"formula": "CuMnNp2O8", "space_group": "P-1", "property": "electric field gradients and quadrupole couplings", "method": {"name": "r²SCAN+U (U = 1.7 eV on Mn and 1 eV on Np)", "program": "dft", "known_error": "In our tests on 74 crystals, none a known magnet or with a U, 83 quadrupole couplings lay typically 10% from the measured ones, but small ones can be far off, and in four salts with nearly degenerate d orbitals Fe's Mössbauer splittings were mostly 1.6 to 3 times too large."}, "notes": ["The gradients are for atoms at rest. Vzz is the tensor's principal value of largest size. A coupling is the size of eQVzz/h, for the isotope's tabulated quadrupole moment Q (Stone, IAEA, INDC(NDS)-0833, 2021). A site's number counts its element's sites in the structure's order.", "Spin–orbit coupling is left out, which can move the gradients at and beside Np. In our tests it moved some heavy elements' by next to nothing, and Bi's in Bi₂Se₃ by over half.", "The gradients are those of the magnetic state, whose order, uneven filling of the orbitals or slight distortion can give a site a gradient or an asymmetry that the structure's symmetry forbids. Where it makes a site's atoms differ, the largest is given. An NQR line leaves out the hyperfine field of that order, which would split it.", "The remaining notes are on the crystal's structure and ground state.", "r²SCAN binds monovalent Cu in oxides too weakly against divalent Cu and the metal, by about 0.1 eV for each Cu atom in our test against measurement. So it makes Cu₂O unstable against CuO and Cu, though the real one is stable.", "The ground state's moments on neptunium are the spins alone, without the orbital moments that spin–orbit coupling brings. The real moments on neptunium, and their order, may be quite different, or they may vanish.", "r²SCAN+U can choose the wrong magnetic order, or give one to a crystal that really has none.", "With a U, an order of the d orbitals can distort a crystal far more than it really does."], "caution": "Some of these results are doubtful; see the notes after them.", "structure": {"cell": {"a": 4.641, "b": 7.093, "c": 9.101, "alpha": 86.22, "beta": 88.25, "gamma": 85.72}, "sites": [["Cu", "1a", 0, 0, 0], ["Cu", "1b", 0, 0, 0.5], ["Mn", "1c", 0, 0.5, 0], ["Mn", "1g", 0, 0.5, 0.5], ["Np", "2i", 0.494, 0.7517, 0.248], ["Np", "2i", 0.4938, 0.7522, 0.7491], ["O", "2i", 0.1925, 0.7736, 0.6046], ["O", "2i", 0.1998, 0.2852, 0.1066], ["O", "2i", 0.2147, 0.7697, 0.0857], ["O", "2i", 0.2215, 0.284, 0.5896], ["O", "2i", 0.2861, 0.5169, 0.349], ["O", "2i", 0.2877, 0.4876, 0.85], ["O", "2i", 0.2912, 0.9866, 0.3482], ["O", "2i", 0.2933, 0.0219, 0.849]], "relaxed_in": "r²SCAN+U (U = 1.7 eV on Mn and 1 eV on Np)", "starting_structure": "a calculated one from the Alexandria database"}, "values": {"sites": {"Cu1": {"Vzz_1e21_V_per_m2": -11.5, "asymmetry": 0.06, "Vzz_axis": "at 89° to its shortest bond (to O)", "isotope": "63Cu", "quadrupole_coupling_size_MHz": 61.4, "highest_NQR_line_MHz": 30.7}, "Cu2": {"Vzz_1e21_V_per_m2": -12.7, "asymmetry": 0.03, "Vzz_axis": "at 89° to its shortest bond (to O)", "isotope": "63Cu", "quadrupole_coupling_size_MHz": 67.5, "highest_NQR_line_MHz": 33.7}, "Mn1": {"Vzz_1e21_V_per_m2": 2.86, "asymmetry": 0.69, "isotope": "55Mn", "quadrupole_coupling_size_MHz": 22.8, "highest_NQR_line_MHz": 6.35}, "Mn2": {"Vzz_1e21_V_per_m2": 4.2, "asymmetry": 0.53, "isotope": "55Mn", "quadrupole_coupling_size_MHz": 33.5, "highest_NQR_line_MHz": 9.57}, "Np1": {"Vzz_1e21_V_per_m2": null}, "Np2": {"Vzz_1e21_V_per_m2": null}, "O1": {"Vzz_1e21_V_per_m2": -4.41, "asymmetry": 0.97, "isotope": "17O", "quadrupole_coupling_size_MHz": 2.73, "highest_NQR_line_MHz": 0.725}, "O2": {"Vzz_1e21_V_per_m2": 4.97, "asymmetry": 0.64, "isotope": "17O", "quadrupole_coupling_size_MHz": 3.08, "highest_NQR_line_MHz": 0.865}, "O3": {"Vzz_1e21_V_per_m2": -4.75, "asymmetry": 0.84, "isotope": "17O", "quadrupole_coupling_size_MHz": 2.94, "highest_NQR_line_MHz": 0.798}, "O4": {"Vzz_1e21_V_per_m2": 5.41, "asymmetry": 0.67, "isotope": "17O", "quadrupole_coupling_size_MHz": 3.35, "highest_NQR_line_MHz": 0.935}, "O5": {"Vzz_1e21_V_per_m2": -5.57, "asymmetry": 0.82, "isotope": "17O", "quadrupole_coupling_size_MHz": 3.45, "highest_NQR_line_MHz": 0.939}, "O6": {"Vzz_1e21_V_per_m2": -5.39, "asymmetry": 0.95, "isotope": "17O", "quadrupole_coupling_size_MHz": 3.34, "highest_NQR_line_MHz": 0.889}, "O7": {"Vzz_1e21_V_per_m2": -5.5, "asymmetry": 0.84, "isotope": "17O", "quadrupole_coupling_size_MHz": 3.41, "highest_NQR_line_MHz": 0.924}, "O8": {"Vzz_1e21_V_per_m2": -5.54, "asymmetry": 0.96, "isotope": "17O", "quadrupole_coupling_size_MHz": 3.43, "highest_NQR_line_MHz": 0.914}}}, "ground_state": {"method": "r²SCAN+U", "program": "dft", "energy_above_hull_meV_per_atom": 63, "magnetic_order": "ferrimagnetic"}, "notes_on_the_results": {"notes": ["In 10²¹ V/m², Vzz comes out as −48.0 (asymmetry 0.90) at Np1 and −51.3 (asymmetry 0.48) at Np2. That isn't given as a value, since the f shell may be partly filled, and this calculation can't be relied on for which of its orbitals are filled.", "By Löwdin's projections, Cu1's d orbitals hold 9.26 electrons, and dxy + dx²−y² − (dxz + dyz)/2 − dz² is −0.59, with z along the axis of Vzz; Cu2's d orbitals hold 9.24 electrons, and dxy + dx²−y² − (dxz + dyz)/2 − dz² is −0.61, with z along the axis of Vzz. These counts move charge from anions to cations, so they compare only between sites with like neighbours, and to about 0.03 electron. A positive imbalance makes Vzz more positive, but uneven p orbitals, which aren't counted, often outweigh it.", "Where the asymmetry is near 1, Vzz's sign and axis say little.", "The remaining notes are on the crystal's structure and ground state.", "The crystal's relaxation began in space group Cmmm with 12 atoms in the primitive cell, and didn't keep that symmetry.", "Against the structure on which the magnetic orders were first compared, the lowest one's relaxation strains the crystal by up to 5.7% and shifts atoms by up to 0.27 Å.", "The electrons with a U may settle in several states, and this is the lowest that a search found in this cell.", "The crystal has moments on Cu, which has no U, and in our tests on such compounds the gap in r²SCAN+U was typically a third of HSE06's."]}, "run_times": {"this_property": ["r²SCAN+U single point with electric field gradients (24 atoms, 128 k-points, spin-polarised): 3.0 min on 16 vCPUs (Intel Xeon).", "r²SCAN+U single point (24 atoms, 128 k-points, spin-polarised): 2.7 min on 16 vCPUs (Intel Xeon).", "Together these used 90 vCPU-minutes."]}}